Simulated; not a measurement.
{"material": "amorphous Ga₃₇In₃₂Sn₃₁ oxide", "nominal_atomic_percent": {"Ga": 13.94, "In": 12.05, "O": 62.34, "Sn": 11.68}, "how_its_cells_were_made": "The learned potential PET-MAD-S 1.6 cooled 6 melts of about 100 atoms (starting temperature 3600 to 4000 K) at 80 to 88 K/ps, with its pressure corrected to DFT's, to 45% of their starting temperature, and then to 300 K in a few ps. VASP, in r²SCAN+rVV10 without spin, then relaxed each glass's atoms and volume at 0 K. Springs kept the hot anions from pairing. So fast a quench leaves more disorder than a real glass has, and the composition may really crystallise or unmix.", "cell": "Number 2 of 6. One cell's values scatter about the glass's.", "atoms_in_the_cell": {"Ga": 14, "In": 12, "O": 63, "Sn": 12}, "structure": {"method": "A learned potential's quench, last relaxed in r²SCAN+rVV10 by our DFT code.", "cubic_cell_side_angstrom": 10.745, "positions_angstrom": {"Ga": [[4.24, 9.9, 7.9], [8.74, 9.01, 10.51], [4.77, 5.78, 8.46], [7.01, 4.54, 6.61], [2.12, 7.27, 9.21], [2.54, 8.95, 0.96], [5.63, 5.66, 3.41], [7.6, 8.39, 3.72], [10.16, 10.46, 5.77], [3.33, 0.42, 3.05], [4.56, 8.39, 2.88], [10.26, 8.65, 8.21], [4.36, 2.99, 4.94], [7.93, 2.43, 10.22]], "In": [[2.44, 0.88, 6.11], [2.23, 4.13, 10.22], [7.35, 6.14, 0.38], [6.66, 0.28, 1.48], [3.57, 7.68, 5.79], [0.11, 0.85, 10.48], [7.5, 0.03, 8.27], [7.01, 7.77, 7.1], [8.06, 2.15, 4.85], [9.66, 5.49, 8.84], [8.79, 5.29, 4.05], [0.42, 2.25, 3.56]], "O": [[0.47, 2.87, 5.64], [10.21, 8.7, 6.4], [8.39, 8.79, 8.39], [0.4, 0.75, 1.85], [2.57, 4.28, 4.7], [6.82, 1.93, 8.78], [5.05, 10.51, 10.73], [9.11, 5.71, 1.9], [1.63, 7.48, 0.25], [0.96, 6.69, 2.92], [3.72, 1.71, 1.71], [4.72, 8.88, 4.72], [5.9, 9.18, 8.41], [3.44, 2.76, 6.63], [0.47, 7.09, 8.41], [3.53, 8.44, 9.06], [2.95, 5.61, 8.85], [7.26, 9.13, 5.41], [4.25, 3.04, 10.14], [3.79, 0.87, 8.48], [6.87, 5.38, 4.85], [0.56, 0.61, 6.99], [10.39, 5.61, 5.34], [5.23, 10.2, 2.76], [6.57, 2.3, 0.9], [4.16, 7.98, 1.06], [3.89, 6.54, 3.62], [9.14, 3.37, 3.34], [1.88, 0.98, 4.11], [9.29, 2.11, 0.8], [10.02, 8.74, 1.33], [8.0, 5.95, 7.47], [6.03, 2.96, 5.87], [7.11, 8.3, 0.45], [5.69, 0.38, 6.81], [8.72, 0.73, 6.63], [5.08, 6.8, 6.92], [0.36, 4.18, 7.92], [2.77, 9.39, 2.73], [4.75, 3.88, 3.38], [0.31, 5.04, 0.02], [7.97, 0.02, 10.49], [2.98, 9.62, 6.62], [0.35, 9.38, 4.22], [0.86, 3.89, 2.37], [3.28, 4.73, 1.23], [6.78, 1.18, 3.72], [8.38, 4.35, 10.28], [5.76, 6.57, 9.75], [9.23, 7.03, 10.29], [6.27, 7.41, 2.98], [1.69, 2.18, 10.11], [4.22, 1.12, 4.64], [6.17, 5.04, 1.68], [9.55, 1.94, 9.08], [10.38, 9.73, 9.65], [8.6, 3.49, 6.36], [5.68, 4.29, 7.98], [9.72, 0.8, 4.28], [2.12, 10.39, 10.71], [9.08, 7.38, 4.0], [8.07, 9.84, 2.69], [1.8, 6.72, 5.89]], "Sn": [[5.15, 2.31, 7.74], [10.04, 10.17, 2.73], [0.18, 7.5, 4.84], [2.42, 5.24, 2.94], [3.45, 1.1, 10.49], [9.8, 3.91, 1.3], [5.32, 8.52, 10.28], [10.08, 2.31, 7.25], [1.21, 4.68, 6.14], [10.65, 6.87, 1.08], [4.96, 3.41, 1.35], [5.81, 10.58, 4.84]]}}, "density": {"method": "The volume that VASP's r²SCAN+rVV10 gave after the learned potential's quench.", "known_error": "It was 4% from the measured density (root mean square) in 45 oxide glasses and dense films.", "g_per_cm3": 6.41}, "thermal_conductivity": {"method": "Calculated by the harmonic theory of Allen and Feldman, in r²SCAN+rVV10 without spin, by our plane-wave PAW DFT code. That relaxed the cell's atoms again at its volume, to 0.003 eV/Å, and found its force constants by perturbation theory, at 500 eV and Γ. They were interpolated to 4×4×4 wavevectors, with the long-ranged forces of the Born charges. A mode's diffusivity sums its couplings to the others by the heat flux, and we gave that sum's delta function a Gaussian's standard deviation of 1.1 meV, which is four spacings of the lower half of the modes. The modes have Bose–Einstein statistics, and the structure is frozen at every temperature. Anharmonicity, the long free paths of sound waves, any electrons' heat and a film's interfaces are left out.", "known_error": "It usually reads low, and it failed its check on films. For about 55 bulk oxide glasses at room temperature, it gave a median 0.8 of the measured value, and 0.65 to 1.1 for eight in ten. About a quarter of those were measured as diffusivities, which we multiplied by our own heat capacities. For 19 oxide and nitride films the median was 0.8 too, but that range was 0.5 to 1.6, and it predicted the changes between one laboratory's films no better than assuming none. In–Zn and In–Ga–Zn oxides read 0.45 to 0.75, and no oxide of Hf or Zr could be checked. Other temperatures are nearly unchecked, and the cold values can be much lower still, as Si₃N₄'s was at 100 K.", "at_300_k_w_per_m_k": 0.813, "along_x_y_and_z_at_300_k_w_per_m_k": [0.772, 0.889, 0.777], "by_temperature_w_per_m_k": {"100 K": 0.436, "150 K": 0.586, "200 K": 0.69, "250 K": 0.762, "300 K": 0.813, "400 K": 0.874, "500 K": 0.908, "600 K": 0.928}}, "dielectric_response": {"method": "Perturbation theory in r²SCAN+rVV10 by our DFT code, on a shifted 2×2×2 mesh, with the ions' part from the harmonic modes at Γ. One soft mode can dominate that part in a cell.", "known_error": "These weren't themselves checked against measurements. In 356 oxide cells both constants were a median 2% above those of a method in VASP, whose static constant erred by about 25% against measured oxides. That one was 1.6 to 1.8 times too high for five of nine films with much La or Zr, and only 0.4 to 0.6 of the four highest measured constants, those of Nb₂O₅, SrTa₂O₆, LaLuO₃ and a bismuth borate.", "electronic_dielectric_constant": 4.23, "static_dielectric_constant": 14.0, "mean_born_charges_e": {"Ga": 3.03, "In": 3.36, "O": -2.08, "Sn": 4.02}}, "run_times": ["r²SCAN+rVV10 relaxation, perturbation theory with a field and Allen–Feldman sums in our DFT code (101 atoms): 661 s on 16 vCPUs (AMD EPYC)."]}